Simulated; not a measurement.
{"formula": "SrRuIrB2", "space_group": "I-4m2", "property": "Mössbauer parameters", "of": {"nucleus": "99Ru"}, "method": {"name": "r²SCAN", "program": "dft", "known_error": "In our tests its isomer shifts missed 11 measured ones by 0.06 mm/s on average, of a range of 1.9."}, "notes": ["The parameters are for atoms at rest. Velocities are for the γ ray of 89.4 keV. The coupling is eQVzz, for the excited level's tabulated quadrupole moment Q of +231 mb (Stone, IAEA, INDC(NDS)-0833, 2021).", "The isomer shift is against Ru metal, from the density at the nucleus by a straight line that is fitted to the measured shifts of 11 sites. Four of those are complex ions, which we calculated in salts of our own choice. We haven't compared this nucleus's calculated couplings with measured ones.", "Spin–orbit coupling is left out, which can move the gradients at and beside Ir. In our tests it moved some heavy elements' by next to nothing, and Bi's in Bi₂Se₃ by over half."], "structure": {"cell": {"a": 3.995, "c": 10.458}, "sites": [["Sr", "2a", 0, 0, 0], ["Ru", "2c", 0, 0.5, 0.25], ["Ir", "2d", 0, 0.5, 0.75], ["B", "4e", 0, 0, 0.3107]], "relaxed_in": "r²SCAN", "starting_structure": "a calculated one from the Alexandria database"}, "values": {"sites": {"Ru": {"isomer_shift_mm_per_s": -0.2, "quadrupole_coupling_mm_per_s": 0.89, "Vzz_1e21_V_per_m2": 11.5, "asymmetry": 0, "Vzz_axis": "along c"}}}, "ground_state": {"method": "r²SCAN", "program": "dft", "energy_above_hull_meV_per_atom": 18, "magnetic_order": "none"}, "notes_on_the_results": {"notes": ["By Löwdin's projections, Ru's d orbitals hold 7.32 electrons, and dxy + dx²−y² − (dxz + dyz)/2 − dz² is −0.43, with z along the axis of Vzz. These counts move charge from anions to cations, so they compare only between sites with like neighbours, and to about 0.03 electron. A positive imbalance makes Vzz more positive, but uneven p orbitals, which aren't counted, often outweigh it."]}, "run_times": {"this_property": ["r²SCAN single point with electric field gradients (5 atoms, 5,400 k-points): 11 s on 16 vCPUs (AMD EPYC).", "r²SCAN single point with electric field gradients (5 atoms, 2,304 k-points): 18 s on 4 vCPUs (AMD EPYC).", "r²SCAN single point (5 atoms, 1,125 k-points): 12 s on 4 vCPUs (AMD EPYC).", "Together these used 4.9 vCPU-minutes."]}}